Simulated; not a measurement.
{"formula": "Mn2CrGa", "space_group": "P4/mmm", "property": "optical response and colour of a metal", "method": {"name": "r²SCAN", "program": "dft", "known_error": "In our tests on 21 metals, its reflectance near 633 nm missed the measured one by 4 percentage points in the median, but by 19 to 28 in copper, TiN and AuAl₂, and in an earlier test by 38 in VN."}, "notes": ["The spectrum is that of independent particles, without local fields or spin–orbit coupling. The free electrons' damping isn't calculated, but taken as 0.1 eV. The transitions between bands are smeared by 0.1 eV, and their lifetimes, which would smooth peaks and dips, are left out.", "A reflectance is a flat surface's at normal incidence, and the colour is that of its mirror reflection in daylight. They and ε are means over polarisations. The film is free-standing and has that mean ε, and the sunlight is AM1.5G. The sphere is far smaller than the wavelength, and a value for a range is a mean over photon energy. The dip is the lowest clear local minimum from 390 to 750 nm, and its place is only rough.", "These are the figures of the magnetic order that is given, and can change much with that order. The plasma energy and colour can be far off if the moments are false.", "The lowest plasmon is taken as the first energy at which ε₁ rises through zero with an ε₂ under 2, or under 5 if that zero is sharp. The strongest peak of energy loss can lie far higher. Over 8 eV ε₁ often grazes zero, so the plasmon can be many eV wide, and another zero could have counted. Its energy hasn't been tested against measurement.", "The remaining notes are on the crystal's structure and ground state.", "r²SCAN puts the magnetic metals Cr, Fe and Co too low in energy beside many of their compounds, so one that has been made can seem unstable, most of all where that element is among its competing phases.", "r²SCAN can give a metal moments that are too large, or that the real one lacks, and can choose the wrong order.", "r²SCAN's large moments on Mn made several metals' volumes over 5% too large in our tests."], "values": {"unscreened_plasma_energy_of_free_electrons_eV": 4.29, "least_unscreened_plasma_energy_over_polarisations_eV": 3.45, "polarisation_of_plasmon_and_onset": "across c", "lowest_plasmon_eV": 14.89, "interband_onset_eV": null, "reflectance_percent": {"450 nm": 46, "550 nm": 50, "633 nm": 53, "650 nm": 54}, "permittivity_at_633_nm": {"ε1": -0.71, "ε2": 18}, "dip_in_reflectance": {"wavelength_nm": 400, "reflectance_percent": 46}, "interband_ε2": {"0.5 eV": 28, "0.75 eV": 22, "1 eV": 20, "1.25 eV": 38, "1.5 eV": 27, "2 eV": 17, "3 eV": 14, "5 eV": 9.8}, "plasmonic_quality_−ε1/ε2_at_633_nm": 0.04, "colour_CIELAB": {"L*": 76, "a*": 1, "b*": 4, "C*": 4}, "sunlight_absorbed_by_an_opaque_piece_percent": 45, "daylight_through_a_10_nm_film_percent": 27, "width_of_hyperbolic_range_eV": 0.0, "absorption_of_a_small_sphere_in_water_um2_per_um3": {"400 to 700 nm": 15, "700 to 1350 nm": 4.9}, "mean_interband_ε2_from_800_to_2500_nm": 27}, "structure": {"cell": {"a": 3.129, "c": 5.929}, "sites": [["Mn", "2g", 0, 0, 0.2451], ["Cr", "1c", 0.5, 0.5, 0], ["Ga", "1d", 0.5, 0.5, 0.5]], "relaxed_in": "r²SCAN", "starting_structure": "a calculated one from the Alexandria database"}, "ground_state": {"method": "r²SCAN", "program": "dft", "energy_above_hull_meV_per_atom": 50, "magnetic_order": "ferrimagnetic"}, "notes_on_the_results": {"notes": ["The free electrons' plasma energy is 4.29 eV (4.6 across c and 3.4 along c). The plasmon is given for light polarised across c, where the crystal conducts best. That polarisation's ε₁ first rises through zero at 0.95 eV, but with an ε₂ of 24 that is too damped to count as a plasmon. The lowest zero that is sharp, or has little loss, is the plasmon at 14.89 eV.", "Up to 8 eV, the mean ε₂ of the transitions between bands has a local peak of 39 at 1.3 eV. For light polarised across c, the ε₂ of the transitions between bands is already over 1 at 0.3 eV, the lowest energy that is looked at, so no onset is given. A clear window, in which it stays under 1 just above the plasmon, is looked for only where the plasmon lies under 5 eV.", "At 633 nm, by axis, ε is −2.9 + 18i across c and 3.6 + 19i along c. Depending on the polarisation, it reflects 55% across c and 50% along c, a contrast of 6 points by the unrounded values.", "The absorption of a small sphere of it in water has no strong, clear peak between 0.5 and 5 eV, but rises to 50 μm² per μm³ by 5 eV. The sphere's plasmon needs ε₁ near −3.5 and a small ε₂.", "From 1.67 eV to 2.51 eV, ε₁ is negative for one polarisation and positive for another, and that is the widest of several such stretches. But to count as hyperbolic it has to be larger in size than ε₂ in both, and no such range is 0.05 eV wide. Within that stretch it comes nearest at 1.88 eV, where ε is −3.7 + 20i across c and 4.0 + 18i along c.", "The remaining notes are on the crystal's structure and ground state.", "The crystal lies 50 meV per atom above another structure of this formula, one built by analogy with a form of Mn₂CrAl, in space group Fm-3m."]}, "run_times": {"this_property": ["r²SCAN single point with independent-particle optics (4 atoms, 3,584 k-points, 1,792-point k-mesh for the optics, 67 bands, k·p interpolation between the k-points, spin-polarised): 2.0 min on 4 vCPUs (Intel Xeon)."]}}